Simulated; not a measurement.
{"material": "amorphous SiO₂ on GaAs", "family": "amorphous insulators on silicon, germanium and other cubic channels", "design": {"channel": "GaAs", "host": "Si", "guest": null, "share": 0.3, "nitrogen": 0}, "what": "one periodic stack of amorphous SiO₂ and GaAs(001), with two interfaces", "formula": "Ga48As40O110Si49", "method": "A stack is periodic, with two abrupt interfaces on GaAs(001), and has no native oxide, interlayer, hydrogen or fixed charge. Both of the channel's faces end in Ga. The insulator has just enough extra anions to take the electrons of the faces' cut bonds. The insulator was melted and quenched between the faces by the learned potential PET-MAD, with every mass set to 25 u, under restraints that keep the channel whole, its back bonds free of anions, the anions apart and the film unpolarised. Then r²SCAN relaxed it for up to about eight steps at one k-point, with the channel's inner planes held, and lined up the two sides by the potentials at their atoms. The insulator's edges are medians over 6 cells of the glass alone, which PET-MAD quenched and r²SCAN relaxed. They are from PBE0 with 1/ε∞ of exact exchange, in one snapshot of PET-MAD's zero-point and 300 K vibrations. The channel's edges are HSE06's at r²SCAN's lattice, with the valence edge raised as spin–orbit coupling raises r²SCAN's. The code is our DFT code, but for the channel's lattice and spin–orbit shift and the glass's ε∞, which are VASP's.", "check_against_measurements": {"summary": "This method failed its check, against internal photoemission from one group on 12 channels and photoemission from seven groups on silicon. Between channels, a change in the insulator's conduction edge over the channel's valence edge was 0.68 eV off (root mean square), where 0.5 was allowed and predicting no change gives 0.70. A change of insulator was 0.69 eV off for electrons, against 0.64, and 0.87 for holes, against 0.92. Without silica, both were about twice as far off as predicting no change. Against internal photoemission, the conduction edges of insulators other than silica lay 0.5 eV too low on silicon, on average, and 0.5 eV too high on germanium. Barriers for holes were 0.7 eV too high on average, and Al₂O₃'s and HfO₂'s on silicon 0.9 to 2.3 eV too high. Nine of the alloy channels weren't compared, SiGe among them. The channel's gap, which the barrier for electrons subtracts, is unchecked, as are the density, the permittivity and the bonds.", "properties": {}}, "caveats": ["The potential feels no long-range field, and it sets where the ions near the interface end up, and so the interface's dipole. Melting eight pairs again in r²SCAN moved their mean barriers by up to 0.7 eV, and the standard errors leave that out.", "A stack has a gap if r²SCAN gives it over 0.3 eV at its one k-point. The others are averaged in, and the mean is unsound if they are the majority.", "By our own rule, a cell is partly crystallised if its cations' strongest Bragg peak is over half a perfect crystal's. Glassy ones have 0.15 to 0.4 of it, and some lie between.", "The hybrid's gaps of these glasses can miss those of real films by about 2 eV either way. Silica's is 9.9 eV against a measured 8.9 (Afanas'ev and Stesmans, 2000)."], "this_stack": {"electron_barrier_ev": 2.929, "hole_barrier_ev": 5.669, "r2scan_gap_at_one_k_point_ev": 1.536}, "mean_of_all_stacks": {"electron_barrier_ev": 3.263, "hole_barrier_ev": 5.335, "percent_with_a_gap": 100.0}, "partly_crystallised": false, "strongest_bragg_peak_of_the_cations": 0.204, "mean_atom_of_the_channel_faces": {"bonds_to_insulator_anions": 1.875, "bonds_to_insulator_cations": 0.188, "bonds_along_the_face": 0.0, "share_with_under_four_bonds": 0.125}, "largest_force_left_ev_angstrom": 0.227, "quench_ps": 13.8, "structure_from_learned_potential": {"lattice_angstrom": [[11.336, 0.0, 0.0], [0.0, 11.336, 0.0], [0.0, 0.0, 33.092]], "sites_fractional": [["Ga", 0.9799, 0.0351, 0.4242], ["Ga", 0.3051, 0.2856, 0.4367], ["Ga", 0.0351, 0.4873, 0.4316], ["Ga", 0.2432, 0.7356, 0.4226], ["Ga", 0.4686, 0.9629, 0.435], ["Ga", 0.732, 0.246, 0.4298], ["Ga", 0.5038, 0.5039, 0.4275], ["Ga", 0.705, 0.7055, 0.4284], ["As", 0.1439, 0.364, 0.3857], ["As", 0.3768, 0.1204, 0.3922], ["As", 0.1153, 0.884, 0.3898], ["As", 0.3753, 0.6221, 0.3819], ["As", 0.6259, 0.3787, 0.3849], ["As", 0.8595, 0.141, 0.379], ["As", 0.6181, 0.8685, 0.389], ["As", 0.8813, 0.6153, 0.3936], ["Ga", 0.0037, 0.2547, 0.3421], ["Ga", 0.2494, 0.0022, 0.3456], ["Ga", 0.9964, 0.7504, 0.3462], ["Ga", 0.2482, 0.4973, 0.3415], ["Ga", 0.5013, 0.2461, 0.3451], ["Ga", 0.7455, 0.9968, 0.343], ["Ga", 0.4992, 0.7515, 0.342], ["Ga", 0.7553, 0.4998, 0.3444], ["As", 0.125, 0.125, 0.2998], ["As", 0.375, 0.375, 0.2998], ["As", 0.125, 0.625, 0.2998], ["As", 0.375, 0.875, 0.2998], ["As", 0.625, 0.125, 0.2998], ["As", 0.875, 0.375, 0.2998], ["As", 0.625, 0.625, 0.2998], ["As", 0.875, 0.875, 0.2998], ["Ga", 0.0, 0.0, 0.2569], ["Ga", 0.25, 0.25, 0.2569], ["Ga", 0.0, 0.5, 0.2569], ["Ga", 0.25, 0.75, 0.2569], ["Ga", 0.5, 0.0, 0.2569], ["Ga", 0.75, 0.25, 0.2569], ["Ga", 0.5, 0.5, 0.2569], ["Ga", 0.75, 0.75, 0.2569], ["As", 0.125, 0.375, 0.2141], ["As", 0.375, 0.125, 0.2141], ["As", 0.125, 0.875, 0.2141], ["As", 0.375, 0.625, 0.2141], ["As", 0.625, 0.375, 0.2141], ["As", 0.875, 0.125, 0.2141], ["As", 0.625, 0.875, 0.2141], ["As", 0.875, 0.625, 0.2141], ["Ga", 0.0, 0.25, 0.1713], ["Ga", 0.25, 0.0, 0.1713], ["Ga", 0.0, 0.75, 0.1713], ["Ga", 0.25, 0.5, 0.1713], ["Ga", 0.5, 0.25, 0.1713], ["Ga", 0.75, 0.0, 0.1713], ["Ga", 0.5, 0.75, 0.1713], ["Ga", 0.75, 0.5, 0.1713], ["As", 0.125, 0.125, 0.1285], ["As", 0.375, 0.375, 0.1285], ["As", 0.125, 0.625, 0.1285], ["As", 0.375, 0.875, 0.1285], ["As", 0.625, 0.125, 0.1285], ["As", 0.875, 0.375, 0.1285], ["As", 0.625, 0.625, 0.1285], ["As", 0.875, 0.875, 0.1285], ["Ga", 0.9996, 0.9999, 0.0864], ["Ga", 0.2531, 0.2484, 0.0845], ["Ga", 0.0031, 0.4954, 0.0864], ["Ga", 0.2494, 0.7487, 0.0855], ["Ga", 0.505, 0.9965, 0.0858], ["Ga", 0.7492, 0.2532, 0.0876], ["Ga", 0.5001, 0.4993, 0.0867], ["Ga", 0.7515, 0.7544, 0.0864], ["As", 0.1322, 0.3766, 0.0383], ["As", 0.3756, 0.1138, 0.0428], ["As", 0.1132, 0.8648, 0.0456], ["As", 0.3857, 0.6287, 0.044], ["As", 0.6276, 0.3764, 0.0446], ["As", 0.8827, 0.1402, 0.0469], ["As", 0.6467, 0.8932, 0.0408], ["As", 0.8796, 0.6255, 0.0488], ["Ga", 0.0202, 0.234, 0.9986], ["Ga", 0.2356, 0.9873, 0.0049], ["Ga", 0.0128, 0.7186, 0.9999], ["Ga", 0.2363, 0.5334, 0.0015], ["Ga", 0.5221, 0.2292, 0.007], ["Ga", 0.7777, 0.0324, 0.996], ["Ga", 0.5279, 0.7509, 0.0071], ["Ga", 0.7481, 0.5164, 0.0067], ["O", 0.261, 0.2349, 0.4869], ["O", 0.6412, 0.4329, 0.76], ["O", 0.8205, 0.5437, 0.6555], ["O", 0.6515, 0.6507, 0.9017], ["O", 0.1549, 0.1853, 0.7714], ["Si", 0.1933, 0.5742, 0.5018], ["O", 0.7601, 0.8275, 0.5817], ["O", 0.1086, 0.0849, 0.9893], ["O", 0.0156, 0.1729, 0.6085], ["O", 0.2339, 0.0193, 0.7228], ["O", 0.6161, 0.6901, 0.5429], ["O", 0.3997, 0.407, 0.4514], ["O", 0.3411, 0.6915, 0.737], ["Si", 0.729, 0.4509, 0.7983], ["O", 0.6451, 0.6303, 0.9859], ["O", 0.9908, 0.6135, 0.6037], ["Si", 0.2613, 0.4758, 0.6645], ["O", 0.8292, 0.4719, 0.9627], ["O", 0.969, 0.2283, 0.5316], ["O", 0.5636, 0.3491, 0.6862], ["O", 0.867, 0.6725, 0.5399], ["O", 0.6741, 0.9609, 0.6421], ["Si", 0.3647, 0.3612, 0.7562], ["O", 0.5027, 0.5106, 0.9417], ["Si", 0.5704, 0.4543, 0.7184], ["O", 0.3209, 0.6883, 0.8217], ["O", 0.9954, 0.1599, 0.8461], ["O", 0.9176, 0.6954, 0.9561], ["O", 0.5916, 0.5296, 0.6186], ["Si", 0.5927, 0.1833, 0.9336], ["O", 0.496, 0.7522, 0.953], ["O", 0.2295, 0.8062, 0.8874], ["O", 0.7455, 0.0398, 0.5068], ["O", 0.7508, 0.8143, 0.4963], ["O", 0.394, 0.3049, 0.551], ["Si", 0.9616, 0.2621, 0.4828], ["Si", 0.6808, 0.4337, 0.5955], ["O", 0.2321, 0.4054, 0.7683], ["O", 0.8335, 0.6399, 0.7226], ["O", 0.8618, 0.5672, 0.8906], ["O", 0.4122, 0.4041, 0.8749], ["O", 0.7395, 0.8788, 0.7903], ["Si", 0.7472, 0.7485, 0.54], ["Si", 0.0745, 0.9161, 0.5368], ["Si", 0.5741, 0.6379, 0.9417], ["O", 0.2807, 0.9109, 0.9597], ["O", 0.7134, 0.331, 0.8249], ["Si", 0.7536, 0.2723, 0.8676], ["Si", 0.8501, 0.8401, 0.8181], ["O", 0.5437, 0.8099, 0.605], ["O", 0.4172, 0.6364, 0.582], ["O", 0.358, 0.074, 0.7871], ["O", 0.0427, 0.3577, 0.8149], ["O", 0.5222, 0.9844, 0.4858], ["O", 0.0583, 0.8517, 0.7177], ["O", 0.7171, 0.3342, 0.6288], ["O", 0.0145, 0.2193, 0.6851], ["O", 0.8568, 0.9395, 0.4418], ["O", 0.319, 0.0218, 0.8919], ["Si", 0.4587, 0.5786, 0.6239], ["Si", 0.4677, 0.9841, 0.794], ["O", 0.9752, 0.1929, 0.9463], ["O", 0.6092, 0.3742, 0.5595], ["Si", 0.0153, 0.0541, 0.9502], ["O", 0.1059, 0.0415, 0.5557], ["O", 0.7507, 0.9854, 0.7194], ["O", 0.8995, 0.9783, 0.9639], ["O", 0.8231, 0.0919, 0.7868], ["O", 0.7167, 0.7474, 0.6582], ["Si", 0.3905, 0.3035, 0.8413], ["Si", 0.9031, 0.5102, 0.6179], ["O", 0.4916, 0.9669, 0.8419], ["Si", 0.0031, 0.112, 0.6516], ["O", 0.0459, 0.812, 0.5696], ["O", 0.1062, 0.3478, 0.8895], ["O", 0.8589, 0.4852, 0.7801], ["O", 0.4312, 0.6692, 0.6617], ["O", 0.3497, 0.8398, 0.4561], ["O", 0.1774, 0.3721, 0.6755], ["O", 0.6657, 0.1573, 0.6771], ["O", 0.158, 0.6616, 0.9887], ["O", 0.4409, 0.3442, 0.7975], ["O", 0.1708, 0.5779, 0.8732], ["O", 0.2405, 0.4515, 0.5187], ["Si", 0.0581, 0.7693, 0.7583], ["O", 0.5695, 0.1522, 0.5387], ["Si", 0.4976, 0.7444, 0.5641], ["Si", 0.3164, 0.8108, 0.5036], ["Si", 0.6759, 0.8345, 0.6214], ["O", 0.4215, 0.858, 0.778], ["O", 0.0853, 0.6136, 0.5305], ["Si", 0.7436, 0.0395, 0.6744], ["O", 0.4843, 0.2541, 0.9544], ["O", 0.1519, 0.5977, 0.4541], ["O", 0.0255, 0.39, 0.4755], ["O", 0.9766, 0.4371, 0.7142], ["O", 0.5489, 0.0623, 0.9122], ["Si", 0.8785, 0.0844, 0.8329], ["Si", 0.2727, 0.1249, 0.7519], ["O", 0.4265, 0.4622, 0.7285], ["O", 0.6649, 0.2769, 0.9057], ["O", 0.0447, 0.6271, 0.7509], ["O", 0.9534, 0.7947, 0.7892], ["Si", 0.0056, 0.2995, 0.8587], ["O", 0.5851, 0.0366, 0.7725], ["Si", 0.9281, 0.5462, 0.7421], ["O", 0.0414, 0.5095, 0.9377], ["O", 0.0227, 0.1493, 0.4602], ["Si", 0.724, 0.0028, 0.7666], ["O", 0.0998, 0.0085, 0.66], ["O", 0.953, 0.9265, 0.512], ["Si", 0.1431, 0.4759, 0.9068], ["O", 0.8019, 0.7498, 0.8507], ["O", 0.2519, 0.2801, 0.8344], ["Si", 0.272, 0.6821, 0.8679], ["O", 0.9058, 0.9492, 0.8432], ["O", 0.8083, 0.4833, 0.5823], ["O", 0.875, 0.0561, 0.6579], ["Si", 0.6121, 0.2626, 0.6508], ["Si", 0.3946, 0.4964, 0.9107], ["O", 0.6232, 0.5743, 0.6999], ["O", 0.6125, 0.1721, 0.4567], ["Si", 0.9084, 0.5643, 0.937], ["Si", 0.6127, 0.0905, 0.4964], ["Si", 0.0658, 0.1776, 0.5624], ["O", 0.2588, 0.8327, 0.6782], ["O", 0.4535, 0.1882, 0.8583], ["Si", 0.9971, 0.6804, 0.5601], ["O", 0.2997, 0.6691, 0.5052], ["O", 0.2679, 0.4659, 0.935], ["O", 0.696, 0.5538, 0.8306], ["O", 0.0974, 0.9848, 0.9176], ["O", 0.3482, 0.2356, 0.7325], ["Si", 0.3179, 0.761, 0.7795], ["O", 0.5203, 0.2305, 0.6144], ["O", 0.8253, 0.2826, 0.4717], ["Si", 0.752, 0.6284, 0.8679], ["O", 0.662, 0.139, 0.9759], ["O", 0.7728, 0.1322, 0.8615], ["O", 0.9849, 0.404, 0.6348], ["Si", 0.8278, 0.9367, 0.4885], ["O", 0.1916, 0.875, 0.5121], ["Si", 0.5209, 0.2607, 0.5648], ["Si", 0.7462, 0.6307, 0.6836], ["Si", 0.2694, 0.3132, 0.527], ["O", 0.8791, 0.3358, 0.8769], ["Si", 0.2318, 0.928, 0.9144], ["Si", 0.4496, 0.0561, 0.8769], ["Si", 0.0299, 0.3583, 0.678], ["Si", 0.3187, 0.708, 0.6892], ["O", 0.3822, 0.6286, 0.8929], ["O", 0.1825, 0.8062, 0.779], ["O", 0.6015, 0.6106, 0.4527], ["O", 0.3695, 0.4646, 0.6351], ["O", 0.2209, 0.6022, 0.6785], ["O", 0.4168, 0.8322, 0.5379], ["Si", 0.1603, 0.9283, 0.6944], ["O", 0.1786, 0.264, 0.5616], ["Si", 0.1641, 0.3084, 0.7966]]}, "structure_after_r2scan": {"lattice_angstrom": [[11.336, 0.0, 0.0], [0.0, 11.336, 0.0], [0.0, 0.0, 33.092]], "sites_fractional": [["Ga", 0.9815, 0.0317, 0.4225], ["Ga", 0.3039, 0.285, 0.4352], ["Ga", 0.0381, 0.4858, 0.4294], ["Ga", 0.2439, 0.7354, 0.4202], ["Ga", 0.4728, 0.964, 0.432], ["Ga", 0.7351, 0.2509, 0.4271], ["Ga", 0.5039, 0.5029, 0.4249], ["Ga", 0.7069, 0.7003, 0.4213], ["As", 0.1451, 0.3611, 0.3842], ["As", 0.3783, 0.121, 0.3912], ["As", 0.1161, 0.8833, 0.3888], ["As", 0.3758, 0.6224, 0.3805], ["As", 0.6267, 0.3794, 0.3826], ["As", 0.8586, 0.138, 0.378], ["As", 0.6201, 0.8683, 0.3868], ["As", 0.8847, 0.613, 0.3914], ["Ga", 0.0027, 0.2534, 0.3418], ["Ga", 0.2505, 0.0026, 0.3452], ["Ga", 0.9972, 0.7503, 0.3452], ["Ga", 0.2479, 0.497, 0.3409], ["Ga", 0.5006, 0.2459, 0.3443], ["Ga", 0.7451, 0.9957, 0.3419], ["Ga", 0.499, 0.7514, 0.341], ["Ga", 0.7557, 0.5004, 0.3429], ["As", 0.125, 0.125, 0.2998], ["As", 0.375, 0.375, 0.2998], ["As", 0.125, 0.625, 0.2998], ["As", 0.375, 0.875, 0.2998], ["As", 0.625, 0.125, 0.2998], ["As", 0.875, 0.375, 0.2998], ["As", 0.625, 0.625, 0.2998], ["As", 0.875, 0.875, 0.2998], ["Ga", 0.0, 0.0, 0.2569], ["Ga", 0.25, 0.25, 0.2569], ["Ga", 0.0, 0.5, 0.2569], ["Ga", 0.25, 0.75, 0.2569], ["Ga", 0.5, 0.0, 0.2569], ["Ga", 0.75, 0.25, 0.2569], ["Ga", 0.5, 0.5, 0.2569], ["Ga", 0.75, 0.75, 0.2569], ["As", 0.125, 0.375, 0.2141], ["As", 0.375, 0.125, 0.2141], ["As", 0.125, 0.875, 0.2141], ["As", 0.375, 0.625, 0.2141], ["As", 0.625, 0.375, 0.2141], ["As", 0.875, 0.125, 0.2141], ["As", 0.625, 0.875, 0.2141], ["As", 0.875, 0.625, 0.2141], ["Ga", 0.0, 0.25, 0.1713], ["Ga", 0.25, 0.0, 0.1713], ["Ga", 0.0, 0.75, 0.1713], ["Ga", 0.25, 0.5, 0.1713], ["Ga", 0.5, 0.25, 0.1713], ["Ga", 0.75, 0.0, 0.1713], ["Ga", 0.5, 0.75, 0.1713], ["Ga", 0.75, 0.5, 0.1713], ["As", 0.125, 0.125, 0.1285], ["As", 0.375, 0.375, 0.1285], ["As", 0.125, 0.625, 0.1285], ["As", 0.375, 0.875, 0.1285], ["As", 0.625, 0.125, 0.1285], ["As", 0.875, 0.375, 0.1285], ["As", 0.625, 0.625, 0.1285], ["As", 0.875, 0.875, 0.1285], ["Ga", 0.9975, 0.0014, 0.0854], ["Ga", 0.2522, 0.2465, 0.0846], ["Ga", 0.0001, 0.4965, 0.0864], ["Ga", 0.2466, 0.753, 0.0859], ["Ga", 0.5028, 0.9975, 0.0846], ["Ga", 0.7479, 0.254, 0.0872], ["Ga", 0.5, 0.4996, 0.0871], ["Ga", 0.7495, 0.7561, 0.0858], ["As", 0.1276, 0.3741, 0.0388], ["As", 0.3675, 0.11, 0.0406], ["As", 0.1098, 0.865, 0.0432], ["As", 0.3861, 0.6339, 0.0449], ["As", 0.6243, 0.3766, 0.0438], ["As", 0.8767, 0.1395, 0.0447], ["As", 0.6442, 0.8945, 0.0384], ["As", 0.874, 0.6241, 0.0474], ["Ga", 0.0121, 0.2375, 0.9969], ["Ga", 0.224, 0.9889, 0.9996], ["Ga", 0.0074, 0.7172, 0.9985], ["Ga", 0.2285, 0.5411, 0.009], ["Ga", 0.5089, 0.2352, 0.0073], ["Ga", 0.7654, 0.0392, 0.9926], ["Ga", 0.5238, 0.7522, 0.0048], ["Ga", 0.7397, 0.5168, 0.0045], ["O", 0.2634, 0.2381, 0.4862], ["O", 0.5983, 0.4579, 0.7585], ["O", 0.8175, 0.5731, 0.6501], ["O", 0.645, 0.665, 0.8991], ["O", 0.1354, 0.185, 0.772], ["Si", 0.1955, 0.5773, 0.4982], ["O", 0.762, 0.8168, 0.5855], ["O", 0.0956, 0.0866, 0.985], ["O", 0.0092, 0.177, 0.6047], ["O", 0.2069, 0.0142, 0.7235], ["O", 0.616, 0.6963, 0.5408], ["O", 0.3966, 0.4088, 0.448], ["O", 0.3471, 0.6994, 0.7339], ["Si", 0.696, 0.4566, 0.7956], ["O", 0.6326, 0.626, 0.9824], ["O", 0.9933, 0.6178, 0.5989], ["Si", 0.279, 0.4799, 0.6719], ["O", 0.8213, 0.4732, 0.9603], ["O", 0.9726, 0.2243, 0.5271], ["O", 0.5459, 0.3363, 0.688], ["O", 0.8689, 0.6812, 0.5361], ["O", 0.673, 0.9714, 0.6379], ["Si", 0.3292, 0.355, 0.7477], ["O", 0.4892, 0.5196, 0.9321], ["Si", 0.5473, 0.4549, 0.7135], ["O", 0.2974, 0.6901, 0.817], ["O", 0.9642, 0.1679, 0.8425], ["O", 0.911, 0.6976, 0.9544], ["O", 0.5851, 0.5477, 0.6122], ["Si", 0.572, 0.1953, 0.9328], ["O", 0.4875, 0.757, 0.9509], ["O", 0.204, 0.8204, 0.8791], ["O", 0.7533, 0.0619, 0.5011], ["O", 0.7476, 0.8375, 0.5015], ["O", 0.3947, 0.3073, 0.5503], ["Si", 0.9694, 0.2642, 0.4791], ["Si", 0.6745, 0.4464, 0.5938], ["O", 0.2007, 0.4044, 0.7605], ["O", 0.8042, 0.6355, 0.7213], ["O", 0.853, 0.5711, 0.889], ["O", 0.4118, 0.4325, 0.8612], ["O", 0.7209, 0.8783, 0.7864], ["Si", 0.7479, 0.7549, 0.5408], ["Si", 0.0803, 0.925, 0.5345], ["Si", 0.5637, 0.6428, 0.9383], ["O", 0.2615, 0.9194, 0.9519], ["O", 0.6689, 0.3329, 0.819], ["Si", 0.7174, 0.2789, 0.8619], ["Si", 0.8347, 0.8454, 0.814], ["O", 0.538, 0.8243, 0.6004], ["O", 0.4096, 0.648, 0.5779], ["O", 0.3428, 0.082, 0.7836], ["O", 0.014, 0.3608, 0.8082], ["O", 0.5325, 0.9915, 0.4814], ["O", 0.0395, 0.8458, 0.7098], ["O", 0.7034, 0.3593, 0.6319], ["O", 0.0156, 0.2287, 0.681], ["O", 0.8625, 0.9342, 0.4419], ["O", 0.296, 0.0343, 0.8838], ["Si", 0.4493, 0.5897, 0.62], ["Si", 0.452, 0.9925, 0.7912], ["O", 0.9658, 0.2057, 0.9437], ["O", 0.6108, 0.3752, 0.5585], ["Si", 0.0004, 0.0652, 0.946], ["O", 0.1177, 0.0476, 0.5547], ["O", 0.7397, 0.9846, 0.7156], ["O", 0.8824, 0.9909, 0.9576], ["O", 0.8013, 0.0934, 0.7831], ["O", 0.6872, 0.7578, 0.6607], ["Si", 0.3736, 0.322, 0.8338], ["Si", 0.9008, 0.5219, 0.6149], ["O", 0.482, 0.9874, 0.8386], ["Si", 0.0019, 0.12, 0.6487], ["O", 0.053, 0.816, 0.5654], ["O", 0.0723, 0.3585, 0.8822], ["O", 0.8255, 0.4759, 0.7749], ["O", 0.4249, 0.6853, 0.6569], ["O", 0.3527, 0.8461, 0.4518], ["O", 0.1751, 0.3869, 0.675], ["O", 0.6767, 0.1675, 0.6742], ["O", 0.1518, 0.6569, 0.9863], ["O", 0.4136, 0.3465, 0.7866], ["O", 0.1445, 0.5881, 0.8678], ["O", 0.2484, 0.4584, 0.5164], ["Si", 0.0386, 0.7733, 0.7528], ["O", 0.5699, 0.1551, 0.5365], ["Si", 0.4955, 0.7524, 0.5603], ["Si", 0.3168, 0.8182, 0.499], ["Si", 0.6659, 0.8401, 0.6209], ["O", 0.403, 0.8656, 0.778], ["O", 0.085, 0.6174, 0.5254], ["Si", 0.7439, 0.0439, 0.6715], ["O", 0.4687, 0.268, 0.9552], ["O", 0.1546, 0.5976, 0.4501], ["O", 0.038, 0.3909, 0.474], ["O", 0.9619, 0.4417, 0.7117], ["O", 0.5195, 0.0804, 0.9097], ["Si", 0.8494, 0.0897, 0.8302], ["Si", 0.2479, 0.1227, 0.7502], ["O", 0.3833, 0.4556, 0.7143], ["O", 0.6378, 0.2869, 0.9019], ["O", 0.0129, 0.6314, 0.7506], ["O", 0.9423, 0.8222, 0.7835], ["Si", 0.9721, 0.3091, 0.8527], ["O", 0.567, 0.036, 0.7661], ["Si", 0.9029, 0.5439, 0.7399], ["O", 0.0342, 0.5122, 0.9349], ["O", 0.0292, 0.1535, 0.4549], ["Si", 0.7062, 0.002, 0.7624], ["O", 0.098, 0.0147, 0.6558], ["O", 0.9565, 0.9448, 0.5119], ["Si", 0.1262, 0.4796, 0.9005], ["O", 0.8002, 0.7414, 0.8431], ["O", 0.2323, 0.3069, 0.8305], ["Si", 0.2457, 0.6918, 0.8632], ["O", 0.8749, 0.9553, 0.8418], ["O", 0.8046, 0.4886, 0.5802], ["O", 0.877, 0.0581, 0.6569], ["Si", 0.6089, 0.2676, 0.6499], ["Si", 0.3801, 0.5081, 0.9014], ["O", 0.6046, 0.5632, 0.6906], ["O", 0.6106, 0.1912, 0.4555], ["Si", 0.9012, 0.5666, 0.9356], ["Si", 0.6157, 0.102, 0.4931], ["Si", 0.0682, 0.1819, 0.5598], ["O", 0.2504, 0.8395, 0.6757], ["O", 0.4297, 0.2061, 0.8528], ["Si", 0.0003, 0.6856, 0.5559], ["O", 0.2984, 0.6769, 0.4999], ["O", 0.2572, 0.455, 0.9203], ["O", 0.6796, 0.555, 0.8303], ["O", 0.0775, 0.9996, 0.9109], ["O", 0.3155, 0.2292, 0.7252], ["Si", 0.3046, 0.7641, 0.7755], ["O", 0.5244, 0.2294, 0.6127], ["O", 0.8368, 0.2951, 0.4655], ["Si", 0.7438, 0.631, 0.8661], ["O", 0.6486, 0.1457, 0.9722], ["O", 0.7396, 0.1393, 0.8563], ["O", 0.9773, 0.4147, 0.6334], ["Si", 0.8308, 0.9484, 0.4885], ["O", 0.1924, 0.8844, 0.5069], ["Si", 0.522, 0.2624, 0.5632], ["Si", 0.7275, 0.6351, 0.6801], ["Si", 0.2709, 0.3191, 0.5257], ["O", 0.8425, 0.3471, 0.867], ["Si", 0.21, 0.9407, 0.9074], ["Si", 0.4278, 0.0746, 0.8726], ["Si", 0.0298, 0.3697, 0.6759], ["Si", 0.3143, 0.7167, 0.6863], ["O", 0.3562, 0.6442, 0.8891], ["O", 0.1691, 0.8037, 0.7695], ["O", 0.6046, 0.6111, 0.4477], ["O", 0.3682, 0.4761, 0.6341], ["O", 0.2224, 0.6077, 0.6785], ["O", 0.4182, 0.8395, 0.5326], ["Si", 0.1451, 0.9277, 0.6907], ["O", 0.1761, 0.2743, 0.5597], ["Si", 0.1394, 0.3145, 0.7932]]}, "definitions": "The barrier for holes is the channel's valence edge less the insulator's, and that for electrons is the insulator's conduction edge less the channel's. By our own rule, the glass's valence edge passes over one filled level for every 20 anions, which in oxides usually puts it 0.2 to 0.7 eV under the highest, and with nitrogen can put it further. Its conduction edge passes over up to as many empty levels that are spread over fewer than ten atoms.", "run_times": ["r²SCAN and HSE06 on the channel's crystal in our DFT code (8 atoms): 46 s on 16 vCPUs (Intel Xeon).", "melt, quench and vibrations of the glass with PET-MAD, 6 runs (117 atoms): 2,438 to 2,602 s each on 4 vCPUs (AMD EPYC).", "r²SCAN relaxation of the glass in our DFT code, 6 runs (117 atoms): 114 to 294 s each on 16 vCPUs (AMD EPYC, Intel Xeon).", "levels of the glass in our DFT code, once with HSE06 and twice with dielectric-dependent PBE0, 6 runs (117 atoms): 205 to 374 s each on 16 vCPUs (AMD EPYC, Intel Xeon).", "melt and quench of the insulator on the channel with PET-MAD, 10 runs (247 atoms): 552 to 1,464 s each on 16 vCPUs (AMD EPYC, Intel Xeon).", "r²SCAN relaxation of the stack in our DFT code, 10 runs (247 atoms): 171 to 508 s each on 16 vCPUs (AMD EPYC, Intel Xeon)."]}